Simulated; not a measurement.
{"material": "amorphous SiO₂/largely crystalline HfO₂ with an oxide layer of 75% Ca and 25% Ti", "family": "dipole layers between amorphous silica and largely crystalline hafnia", "design": {"dopant": "Ti", "codopant": "Ca", "share": 75}, "added_cations_1e14_per_cm2": {"Ca": 5.44, "Ti": 1.81}, "method": "Learned potentials made this structure. NEP89 quenched the two films, and PET-MAD relaxed them, and then, with every mass set to 25 u, melted the middle of the stack at 5000 K, held it at 3200 K for 4.5 ps, cooled it to 1400 K in 9 ps and then to 100 K, and relaxed it. r²SCAN at 500 eV (PAW, Γ point, dipole correction) then relaxed it for up to 12 steps, towards 0.12 eV/Å. Atoms tagged 0 stayed where the potentials put them, and those tagged 2 moved as one body. The undoped stacks' and crystalline oxides' values were calculated beforehand in the DFT code, with the same PAW files. A threshold shift is the vacuum step of a blank, which is the same stack with a layer of HfO₂, less this stack's.", "check_against_measurements": "This method missed its check: for six elements, differences between mean shifts were 0.32 V off, where 0.25 was allowed and predicting no change gives 0.44. That supports a large change's direction, and not its size. The other quantities are unchecked. No measured shift was compared for Ca. Measured with Ti alone, in other stacks: about +0.25 V for 1 nm of its oxide (Maeng et al., Applied Physics Letters 96, 082905, 2010).", "limits": "There is no silicon channel, gate metal or fixed charge, and the layer was put at the interface by hand. The potentials have no explicit long-range electrostatics. PET-MAD's energies favour large dipoles more than r²SCAN's do, so it probably exaggerates differences between layers. The slab's free faces can set its gap. The melt's height is fixed by an assumed volume for each oxide, which the added thickness mostly repeats.", "note": "This is one small glass. Its step scatters from glass to glass by 0.6 to 1.2 V, depending on the layer, so only the mean of many is a prediction. A state's shares are as the DFT code divides it among the atoms, and another division would give other shares.", "zero_of_the_shifts": "The blank only adds HfO₂ to HfO₂, which should shift nothing, yet its vacuum step lies 0.26 ± 0.05 V from that of the stack with no layer, for an unknown cause. So the zero of these shifts is unsure by about that much, and those from the blank were mostly more negative than the measured ones.", "threshold_shift_of_all_cells_V": {"mean": -0.563, "standard_error": 0.072, "cells": 128, "mean_from_the_stack_with_no_layer": -0.298}, "r2SCAN": {"vacuum_step_hafnia_less_silica_eV": -0.471, "slab_gap_eV": 3.568, "highest_filled_state_shares": {"O": 0.94, "Si": 0.0, "Hf": 0.05, "Ca": 0.0, "Ti": 0.0}, "lowest_empty_state_shares": {"O": 0.2, "Si": 0.0, "Hf": 0.05, "Ca": 0.0, "Ti": 0.75}, "threshold_shift_V": -1.121, "largest_force_left_eV_per_angstrom": 0.1, "dopants": {"Ca": {"effective_coordination_number": 4.53, "oxygen_bond_angstrom": 2.323, "share_of_its_oxygens_on_Si": 0.5, "share_of_its_oxygens_on_Hf": 0.5}, "Ti": {"effective_coordination_number": 4.67, "oxygen_bond_angstrom": 1.894, "share_of_its_oxygens_on_Si": 0.0, "share_of_its_oxygens_on_Hf": 0.8}}, "Si_O_Si_bridges": 43, "oxygens_on_one_Si": 10, "O_O_bonds": 0}, "structure_from_the_learned_potentials": {"cell_angstrom": [10.5, 10.5, 29.0], "elements": "O O O Si O O Si O O Si Si Si O O Si Si O Si O Si O Si Si Si O O Si O Si O O O Si Si O O Si O O Si O O Si O O O O O O O O O O Si O Si Si O O Si O O O O O O O O Si O O O O O O O Hf Hf Hf Hf Hf Hf O Hf O Hf O O O O Hf O Hf O O O Hf O O Hf O O O O O O Hf Hf O O O O Hf Hf O O O O O O O O O O Hf O O O O O Hf Hf Hf Hf O Hf O Hf O O O O O Hf O Ca O O O O Ca O Ti O Ca Ti O O Ca Ca Ca O", "tags": "100100001000001110111101111100100010100001000010111100110001100001110101211222212111111212221122221122111111212121212111212221212211222212121221111111111111111111", "positions_angstrom": [[0.665, 2.119, 12.06], [1.394, 6.51, 7.618], [8.62, 4.161, 5.36], [0.604, 6.429, 11.139], [8.257, 10.079, 8.9], [5.277, 7.773, 5.832], [3.845, 8.242, 6.4], [9.301, 0.424, 6.799], [4.964, 8.359, 10.33], [4.896, 7.31, 9.111], [1.675, 0.043, 8.986], [8.517, 4.153, 8.488], [9.757, 8.275, 7.532], [2.667, 0.768, 7.949], [8.434, 9.986, 10.537], [6.655, 1.566, 11.04], [5.746, 2.299, 12.234], [6.628, 7.547, 6.686], [4.329, 5.955, 9.852], [1.758, 0.963, 11.943], [4.006, 2.306, 10.095], [4.241, 4.217, 16.101], [4.367, 3.67, 6.403], [5.779, 9.306, 11.368], [9.917, 9.561, 11.031], [9.988, 5.454, 11.846], [8.344, 5.048, 11.531], [0.946, 7.68, 12.142], [2.022, 5.938, 6.235], [6.277, 7.185, 8.253], [4.728, 6.823, 18.02], [3.202, 4.806, 6.269], [3.911, 0.792, 6.938], [8.727, 9.536, 7.45], [6.531, 2.542, 9.742], [3.847, 7.892, 8.004], [0.046, 9.07, 12.472], [3.892, 2.138, 5.98], [4.679, 3.568, 7.992], [0.535, 7.675, 8.338], [0.061, 2.708, 6.529], [8.39, 3.654, 12.384], [7.195, 4.681, 6.031], [7.486, 8.92, 6.618], [1.434, 8.998, 8.582], [0.747, 5.16, 5.518], [7.375, 8.952, 11.197], [3.81, 9.864, 6.158], [0.053, 7.024, 9.751], [5.711, 0.298, 10.683], [5.123, 9.368, 12.818], [3.206, 1.6, 12.512], [7.202, 4.192, 7.569], [10.064, 4.243, 6.18], [7.25, 6.001, 12.124], [3.541, 5.63, 11.253], [5.148, 2.332, 8.921], [7.341, 6.294, 5.97], [0.371, 0.977, 8.785], [4.21, 2.575, 11.662], [2.142, 0.302, 10.505], [2.702, 7.331, 5.646], [9.688, 4.899, 7.631], [8.979, 2.593, 8.605], [5.714, 4.137, 5.553], [3.886, 6.565, 12.496], [1.948, 5.558, 10.94], [8.313, 4.838, 9.922], [9.943, 1.676, 7.653], [4.018, 4.168, 11.898], [5.21, 1.019, 7.934], [1.329, 10.105, 12.742], [10.05, 0.862, 23.64], [5.283, 1.457, 18.665], [1.479, 1.197, 14.9], [1.301, 3.255, 21.624], [3.053, 4.673, 22.105], [1.301, 2.01, 23.211], [8.307, 7.255, 23.215], [8.438, 3.211, 19.475], [6.553, 4.674, 22.104], [9.9, 0.423, 18.271], [6.623, 9.733, 20.024], [10.093, 5.719, 17.973], [9.889, 7.224, 19.298], [1.181, 2.892, 15.843], [3.126, 9.621, 20.002], [8.312, 8.504, 21.632], [1.228, 4.375, 17.663], [1.302, 5.783, 21.824], [10.054, 9.919, 22.118], [1.304, 8.504, 21.631], [1.2, 3.074, 19.377], [8.631, 4.272, 17.781], [10.057, 8.551, 23.594], [3.052, 8.553, 23.588], [8.302, 2.008, 23.21], [3.05, 3.305, 23.58], [1.902, 8.665, 15.063], [4.701, 3.165, 19.509], [10.051, 3.304, 23.585], [4.802, 0.534, 21.821], [2.995, 7.161, 19.82], [10.16, 10.218, 16.376], [10.08, 1.922, 19.772], [9.695, 6.581, 16.276], [4.966, 8.084, 19.513], [10.205, 3.42, 13.218], [4.804, 5.787, 21.816], [9.559, 8.851, 13.648], [6.55, 3.304, 23.575], [3.011, 4.456, 19.898], [3.05, 9.921, 22.114], [3.467, 0.284, 18.405], [3.057, 6.11, 23.633], [6.72, 7.102, 19.693], [8.304, 0.531, 21.825], [2.901, 1.954, 19.426], [10.047, 9.689, 19.912], [3.278, 0.231, 16.438], [3.052, 0.864, 23.636], [6.551, 3.92, 19.911], [1.3, 0.532, 21.826], [4.8, 3.261, 21.621], [6.552, 9.922, 22.113], [1.45, 6.95, 17.808], [6.554, 6.111, 23.632], [1.499, 9.827, 18.069], [8.308, 3.255, 21.623], [8.305, 5.784, 21.821], [8.163, 8.364, 19.602], [1.334, 8.3, 19.441], [4.801, 2.01, 23.205], [4.805, 7.257, 23.211], [10.053, 6.109, 23.637], [10.054, 4.67, 22.109], [8.102, 9.46, 17.842], [1.304, 7.256, 23.216], [9.664, 2.756, 14.989], [6.555, 8.553, 23.585], [3.38, 5.592, 16.003], [4.803, 8.509, 21.629], [6.55, 0.864, 23.634], [3.113, 5.828, 18.242], [10.109, 4.484, 19.923], [4.462, 1.202, 14.871], [0.774, 1.886, 17.593], [1.04, 4.392, 14.339], [5.074, 9.508, 18.016], [8.14, 0.977, 11.214], [7.68, 2.899, 16.164], [8.077, 1.574, 18.22], [1.503, 10.161, 15.963], [6.41, 0.811, 16.193], [5.646, 5.38, 13.402], [6.562, 0.216, 17.866], [5.636, 4.038, 15.287], [4.446, 4.092, 17.736], [3.113, 8.534, 13.124], [1.342, 6.5, 15.385], [8.851, 8.586, 15.688], [3.259, 2.985, 15.68]]}, "structure_after_r2SCAN": {"cell_angstrom": [10.5, 10.5, 29.0], "elements": "O O O Si O O Si O O Si Si Si O O Si Si O Si O Si O Si Si Si O O Si O Si O O O Si Si O O Si O O Si O O Si O O O O O O O O O O Si O Si Si O O Si O O O O O O O O Si O O O O O O O Hf Hf Hf Hf Hf Hf O Hf O Hf O O O O Hf O Hf O O O Hf O O Hf O O O O O O Hf Hf O O O O Hf Hf O O O O O O O O O O Hf O O O O O Hf Hf Hf Hf O Hf O Hf O O O O O Hf O Ca O O O O Ca O Ti O Ca Ti O O Ca Ca Ca O", "tags": "100100001000001110111101111100100010100001000010111100110001100001110101211222212111111212221122221122111111212121212111212221212211222212121221111111111111111111", "positions_angstrom": [[0.776, 2.11, 11.832], [1.394, 6.51, 7.618], [8.62, 4.161, 5.36], [0.652, 6.375, 11.072], [8.257, 10.079, 8.9], [5.277, 7.773, 5.832], [3.845, 8.242, 6.4], [9.301, 0.424, 6.799], [4.942, 8.353, 10.36], [4.896, 7.31, 9.111], [1.675, 0.043, 8.986], [8.517, 4.153, 8.488], [9.757, 8.275, 7.532], [2.667, 0.768, 7.949], [8.478, 9.958, 10.507], [6.714, 1.535, 10.976], [5.795, 2.184, 12.194], [6.628, 7.547, 6.686], [4.361, 5.952, 9.854], [1.828, 0.922, 11.888], [4.027, 2.292, 10.088], [4.863, 3.803, 15.752], [4.367, 3.67, 6.403], [5.877, 9.309, 11.297], [9.983, 9.515, 10.868], [10.048, 5.447, 11.832], [8.397, 4.975, 11.559], [1.033, 7.668, 11.99], [2.022, 5.938, 6.235], [6.277, 7.185, 8.253], [5.405, 6.532, 17.602], [3.202, 4.806, 6.269], [3.911, 0.792, 6.938], [8.727, 9.536, 7.45], [6.549, 2.55, 9.718], [3.847, 7.892, 8.004], [0.078, 9.015, 12.316], [3.892, 2.138, 5.98], [4.679, 3.568, 7.992], [0.535, 7.675, 8.338], [0.061, 2.708, 6.529], [8.561, 3.58, 12.373], [7.195, 4.681, 6.031], [7.486, 8.92, 6.618], [1.434, 8.998, 8.582], [0.747, 5.16, 5.518], [7.436, 8.88, 11.128], [3.81, 9.864, 6.158], [0.048, 6.955, 9.705], [5.809, 0.256, 10.547], [5.288, 9.465, 12.772], [3.278, 1.515, 12.432], [7.202, 4.192, 7.569], [10.064, 4.243, 6.18], [7.295, 5.908, 12.167], [3.582, 5.569, 11.251], [5.148, 2.332, 8.921], [7.341, 6.294, 5.97], [0.371, 0.977, 8.785], [4.263, 2.54, 11.657], [2.24, 0.203, 10.474], [2.702, 7.331, 5.646], [9.688, 4.899, 7.631], [8.979, 2.593, 8.605], [5.714, 4.137, 5.553], [3.864, 6.529, 12.495], [1.991, 5.488, 10.887], [8.338, 4.814, 9.934], [9.943, 1.676, 7.653], [4.102, 4.132, 11.884], [5.21, 1.019, 7.934], [1.286, 10.084, 12.635], [10.755, 0.53, 23.268], [5.949, 1.147, 18.286], [1.986, 0.924, 14.619], [2.006, 2.923, 21.252], [3.758, 4.34, 21.734], [2.006, 1.678, 22.84], [9.012, 6.922, 22.843], [9.132, 2.925, 19.11], [7.258, 4.341, 21.733], [10.548, 0.132, 17.962], [7.306, 9.4, 19.653], [10.812, 5.398, 17.565], [10.579, 6.916, 18.871], [1.759, 2.639, 15.502], [3.831, 9.284, 19.617], [9.017, 8.172, 21.261], [1.954, 4.075, 17.275], [2.007, 5.451, 21.453], [10.759, 9.586, 21.746], [2.009, 8.172, 21.26], [1.894, 2.759, 19.02], [9.322, 3.983, 17.415], [10.762, 8.219, 23.223], [3.757, 8.22, 23.216], [9.007, 1.675, 22.838], [3.755, 2.973, 23.208], [2.356, 8.447, 14.66], [5.379, 2.834, 19.159], [10.756, 2.971, 23.214], [5.506, 0.202, 21.449], [3.696, 6.822, 19.457], [10.774, 9.92, 16.078], [10.766, 1.618, 19.438], [10.437, 6.232, 15.856], [5.651, 7.769, 19.137], [10.475, 3.422, 13.061], [5.509, 5.455, 21.445], [9.507, 8.753, 13.4], [7.255, 2.972, 23.204], [3.712, 4.138, 19.538], [3.755, 9.589, 21.742], [4.137, -0.029, 18.027], [3.762, 5.778, 23.262], [7.405, 6.774, 19.292], [9.009, 0.198, 21.454], [3.581, 1.632, 19.06], [10.738, 9.356, 19.563], [3.909, -0.08, 16.065], [3.757, 0.532, 23.264], [7.236, 3.598, 19.526], [2.005, 0.2, 21.455], [5.504, 2.928, 21.25], [7.257, 9.589, 21.742], [2.173, 6.659, 17.418], [7.259, 5.778, 23.261], [2.163, 9.532, 17.735], [9.013, 2.923, 21.252], [9.01, 5.451, 21.45], [8.855, 8.025, 19.25], [2.029, 7.986, 19.069], [5.506, 1.678, 22.834], [5.51, 6.924, 22.84], [10.758, 5.776, 23.266], [10.759, 4.338, 21.738], [8.78, 9.16, 17.526], [2.009, 6.923, 22.844], [10.183, 2.547, 14.758], [7.26, 8.22, 23.214], [4.145, 5.251, 15.52], [5.508, 8.177, 21.258], [7.255, 0.532, 23.262], [3.81, 5.522, 17.885], [10.827, 4.18, 19.54], [5.185, 0.777, 14.482], [1.423, 1.594, 17.251], [1.553, 4.172, 14.027], [5.742, 9.195, 17.643], [8.185, 0.932, 11.207], [8.206, 2.611, 15.863], [8.73, 1.28, 17.901], [2.098, 9.91, 15.66], [7.072, 0.487, 15.864], [5.688, 5.467, 13.544], [7.233, -0.104, 17.534], [6.256, 3.65, 14.956], [5.065, 3.748, 17.374], [3.205, 8.632, 12.623], [2.112, 6.23, 14.967], [9.468, 8.245, 15.491], [3.842, 2.633, 15.301]]}, "run_times": ["melt and quench of 2 cells with the learned potential PET-MAD, 64 runs (162 atoms): 3,599 to 6,695 s each on 4 vCPUs (AMD EPYC, Intel Xeon).", "r²SCAN relaxation, 128 runs (162 atoms): 122 to 796 s each on 16 vCPUs (AMD EPYC, Intel Xeon).", "HSE06 single point, 4 runs (162 atoms): 448 to 781 s each on 16 vCPUs (AMD EPYC, Intel Xeon)."]}